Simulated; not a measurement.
{"formula": "NbNi6Ga", "space_group": "P-6m2", "property": "Bader charges", "method": {"name": "r²SCAN, with Bader's analysis of the density", "program": "our DFT code", "known_error": "In our tests on over 100 crystals, our DFT code's and VASP's mean charges of an element differed by 0.01 e in the median, and by about 0.3 e at most, in perchlorates, where our DFT code's match a calculation with all the electrons."}, "notes": ["A Bader charge is not an oxidation state: in a salt it's usually smaller, and in an alloy it also counts how the atoms share the space.", "Our own script averages the atoms' charges, and gives any maximum of the density on a bond between two like atoms of a non-metal or metalloid to those atoms.", "Electrons between the atoms, as in an electride, count as an atom's unless the density has a maximum there."], "structure": {"cell": {"a": 5.08, "c": 4.135}, "sites": [["Nb", "1a", 0, 0, 0], ["Ni", "3j", 0.503, 0.497, 0], ["Ni", "3k", 0.8276, 0.1724, 0.5], ["Ga", "1d", "1/3", "2/3", 0.5]], "relaxed_in": "r²SCAN", "starting_structure": "a calculated one from the Alexandria database"}, "values": {"mean_charges_e": {"Nb": 1.23, "Ni": -0.29, "Ga": 0.51}, "mean_basin_volumes_Å3": {"Nb": 12.2, "Ni": 11.5, "Ga": 11.2}}, "ground_state": {"method": "r²SCAN", "program": "our DFT code", "energy_above_hull_meV_per_atom": 75, "magnetic_order": "none"}, "notes_on_the_results": {"notes": ["The remaining notes are on the crystal's structure and ground state.", "The crystal lies 75 meV per atom above another structure of this formula, one built by analogy with a form of TaNi₆Ga, in space group P4/mmm."]}, "run_times": {"this_property": ["Our DFT code, r²SCAN single point with Bader charges (8 atoms, 1,200 k-points): 74 s on 4 vCPUs (Intel Xeon)."]}}